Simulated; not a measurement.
{"formula": "Ag2Ni2SbO6", "space_group": "C2/m", "property": "Bader charges", "method": {"name": "r²SCAN+U (U = 2.4 eV on Ni), with Bader's analysis of the density", "program": "our DFT code", "known_error": "In our tests on over 100 crystals, our DFT code's and VASP's mean charges of an element differed by 0.01 e in the median, and by about 0.3 e at most, in perchlorates, where our DFT code's match a calculation with all the electrons."}, "notes": ["A Bader charge is not an oxidation state: in a salt it's usually smaller, and in an alloy it also counts how the atoms share the space.", "Our own script averages the atoms' charges, and gives any maximum of the density on a bond between two like atoms of a non-metal or metalloid to those atoms.", "Electrons between the atoms, as in an electride, count as an atom's unless the density has a maximum there.", "The values leave out spin–orbit coupling.", "The remaining notes are on the crystal's structure and ground state.", "r²SCAN+U can choose the wrong magnetic order, or give one to a crystal that really has none."], "caution": "The crystal's structure or ground state is in some doubt; see the notes after the results.", "structure": {"cell": {"a": 5.249, "b": 9.02, "c": 6.476, "beta": 106.15}, "sites": [["Ag", "4g", 0, 0.1641, 0], ["Ni", "4h", 0, 0.3365, 0.5], ["Sb", "2c", 0, 0, 0.5], ["O", "4i", 0.379, 0, 0.6597], ["O", "8j", 0.0992, 0.1668, 0.3316]], "relaxed_in": "r²SCAN+U (U = 2.4 eV on Ni)", "starting_structure": "a calculated one from the Alexandria database"}, "values": {"mean_charges_e": {"Ag": 0.64, "Ni": 1.37, "Sb": 2.99, "O": -1.17}, "mean_basin_volumes_Å3": {"Ag": 22.6, "Ni": 8.4, "Sb": 9.1, "O": 12.7}}, "ground_state": {"method": "r²SCAN+U", "program": "our DFT code", "energy_above_hull_meV_per_atom": 57, "magnetic_order": "antiferromagnetic"}, "notes_on_the_results": {"notes": ["The remaining notes are on the crystal's structure and ground state.", "The crystal comes out as a metal with its U, which suits insulators: a U favours moments, and an order of charges or orbitals that would open a gap can be missed."]}, "run_times": {"this_property": ["Our DFT code, r²SCAN+U single point with Bader charges (22 atoms, 350 k-points, spin-polarised): 82 s on 16 vCPUs (AMD EPYC)."]}}